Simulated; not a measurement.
{"formula": "HfZn4", "space_group": "Imma", "property": "plasma frequency and Fermi velocity", "method": {"name": "r²SCAN", "program": "The DFT code and BoltzTraP2 26.3.1", "known_error": "In our tests on 28 metals, its plasma frequencies missed the measured ones by 13% in the median and were mostly too high, most of all in the magnets Fe and FeSn, at 1.7 and 2.6 times the measured."}, "notes": ["BoltzTraP2 interpolated the bands from 1513 irreducible k-points. The sums over the Fermi surface are at 300 K, without spin–orbit coupling. The plasma frequency is Drude's, unscreened. All electrons are taken to have one mean free path λ, which isn't calculated. Correlations that make electrons heavier are left out."], "values": {"plasma_frequency_eV": 4.27, "rms_fermi_velocity_1e5_m_per_s": 5.21, "resistivity_times_mean_free_path_1e-16_ohm_m2": 15.9, "lowest_plasma_frequency_eV": 4.13, "highest_plasma_frequency_eV": 4.53, "resistivity_times_mean_free_path_along_best_axis_1e-16_ohm_m2": 15.3, "resistivity_times_mean_free_path_along_worst_axis_1e-16_ohm_m2": 17.1}, "structure": {"cell": {"a": 4.198, "b": 5.733, "c": 12.957}, "sites": [["Hf", "4e", 0, 0.25, 0.3927], ["Zn", "4a", 0, 0, 0], ["Zn", "4e", 0, 0.25, 0.6128], ["Zn", "8h", 0, 0.0012, 0.8005]], "relaxed_in": "r²SCAN", "starting_structure": "a calculated one from the Alexandria database"}, "ground_state": {"method": "r²SCAN", "program": "dft", "energy_above_hull_meV_per_atom": 34, "magnetic_order": "none"}, "notes_on_the_results": {"notes": ["The plasma frequency is 4.53 eV along b, 4.14 along a and 4.13 along c, with a root mean square of 4.27. On their own k-mesh, these sums have 0.40 states per eV and atom at the Fermi level.", "The resistivity times λ is 15.3 × 10⁻¹⁶ Ω m² along c, 15.3 along b and 17.1 along a, with a harmonic mean of 15.9."]}, "run_times": {"this_property": ["r²SCAN single point with band energies, 7 runs (10 atoms, 320 k-points): from 10 s (bands at 93 k-points) to 36 s (bands at 1,513 k-points) on 16 vCPUs (AMD EPYC), summing to 2.2 min.", "BoltzTraP2, band interpolation and Boltzmann transport, 4 runs (10 atoms, 7 bands): from 7 s (93 irreducible k-points) to 19 s (1,513 irreducible k-points) on 4 vCPUs, summing to 43 s.", "Together these used 39 vCPU-minutes."]}}